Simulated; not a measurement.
{"formula": "CuS", "space_group": "P6_3/mmc", "property": "the phonon spectrum, its stability, and the vibrational entropy and zero-point energy", "method": {"name": "harmonic phonons, starting from the crystal as relaxed in r²SCAN", "program": "dft", "settings": {"functional": "PBEsol"}, "run_in": "PBEsol", "as_run": ["The crystal was first relaxed again in that method, from 16.77 to 16.32 Å³ per atom."], "by_quantity": ["highest phonon at Γ without LO–TO splitting: PBEsol, harmonic, on the crystal relaxed again in that"], "in_general": "Force constants come from frozen waves, after relaxing the crystal again if the functional is another, and the LO–TO splitting from Born charges. Anharmonicity is left out, so a structure that heat keeps stable can have imaginary modes. Soft modes depend strongly on the cell, and therefore on the functional. Nine in ten simple crystals' entropies lie within 6% of measured ones (76 tests; CRC Handbook; Robie and Hemingway, 1995). The DFT code gives the forces and Born charges. Our own scripts find the force constants and frequencies at the calculated wavevectors. phonopy interpolates between them, and the scripts sum over its modes."}, "notes": ["Dispersion: every mode's frequency in cm⁻¹ along three lines from Γ, in the reciprocal axes of the conventional cell, up to the wave that doubles the primitive cell. A point with * is interpolated. On a superlattice under 10 Å across, a low mode with * can be off by half or more, as one was in HfVGe."], "caution": "Some of these results are doubtful; see the notes after them.", "structure": {"cell": {"a": 3.771, "c": 16.34}, "sites": [["Cu", "2c", "1/3", "2/3", 0.25], ["Cu", "4f", "1/3", "2/3", 0.6071], ["S", "2d", "1/3", "2/3", 0.75], ["S", "4e", 0, 0, 0.0643]], "relaxed_in": "r²SCAN", "starting_structure": "a measured one from the Crystallography Open Database"}, "values": {"has_no_imaginary_phonon_by_PBEsol": false, "lowest_optical_phonon_at_Γ_(negative_if_imaginary)_by_PBEsol_in_cm⁻¹": -39, "highest_phonon_at_Γ_without_the_LO_shift_by_PBEsol_in_cm⁻¹": 448, "lowest_phonon_among_the_waves_that_double_the_cell_(negative_if_imaginary)_by_PBEsol_in_cm⁻¹": -35, "most_imaginary_phonon_(negative_or_0_if_there_is_none)_by_PBEsol_in_cm⁻¹": -39, "top_of_the_phonon_spectrum_by_PBEsol_in_cm⁻¹": 448, "mean_phonon_frequency_by_PBEsol_in_cm⁻¹": null, "ratio_of_the_lowest_phonon_gap's_upper_edge_to_its_lower_(1_if_there_is_no_gap)_by_PBEsol": null, "zero-point_energy_by_PBEsol_in_meV_per_atom": null, "vibrational_entropy_at_298_K_by_PBEsol_in_J/(K·mol_of_atoms)": null, "harmonic_heat_capacity_at_298_K_by_PBEsol_in_J/(K·mol_of_atoms)": null}, "notes_on_the_results": {"notes": ["Harmonic phonons with PBEsol, by frozen waves at 4 distinct wavevectors, interpolated by phonopy from a superlattice that is at least 7 Å across. The softest waves were calculated again with more k-points. The crystal was first relaxed again in that method, from 16.77 to 16.32 Å³ per atom. The electrons are smeared by 0.15 eV, which weakens any anomaly that comes from the Fermi surface.", "Structure in PBEsol: {\"group\": \"P6_3/mmc\", \"cell\": {\"a\": 3.739, \"c\": 16.178}, \"sites\": [[\"Cu\", \"2c\", \"1/3\", \"2/3\", 0.25], [\"Cu\", \"4f\", \"1/3\", \"2/3\", 0.6075], [\"S\", \"2d\", \"1/3\", \"2/3\", 0.75], [\"S\", \"4e\", 0, 0, 0.065]]} Neighbours: Cu1 has 3 S at 2.16 Å [CuS₃ trigonal plane]. Cu2 has 4 S (3 at 2.27 and 1 at 2.31 Å) [CuS₄ tetrahedron]. S1 has 5 Cu (3 at 2.16 and 2 at 2.31 Å). S2 has 1 S at 2.10 Å and 3 Cu at 2.27 Å. The shortest Cu–Cu distance is 3.16 Å.", "Stability: there are imaginary modes at 2 of the 4 wavevectors that were calculated. The lowest mode is 39i cm⁻¹ at Γ. It has 91% of its kinetic energy on Cu, and moves the atoms mostly along c. Cu moves furthest. So the crystal would distort at 0 K, unless zero-point motion prevents it. Heat can make such a structure stable, which harmonic phonons can't show.", "At Γ the optical modes are at 39i, 34i, 29i (×2), 27i (×2), 24 (×2), 64 (×2), 64 (×2), 107, 121, 155, 207, 218, 255 (×2), 255 (×2), 275 (×2), 275 (×2), 283, 292, 372 (×2), 372 (×2), 445 and 448 cm⁻¹. No mode elsewhere is higher.", "On the zone's boundary, where a wave doubles the cell, the lowest mode at each point is 35i cm⁻¹ at A, 22 cm⁻¹ at M and 23 cm⁻¹ at L.", "The following don't count as values, since they need every mode to be real. With every imaginary mode, which is 2.6% of all, taken as a real one of the same size, the sums over the zone give a mean frequency of 205 cm⁻¹, a zero-point energy of 38.1 meV per atom, and at 298 K an entropy of 33.6 and a heat capacity of 22.5 J/(K·mol of atoms). The lowest gap in the spectrum runs from 220 to 255 cm⁻¹.", "Along (ζ, 0, 0), ζ = 0: 39i, 34i, 29i (×2), 27i (×2), 0 (×3), 24 (×2), 64 (×2), 64 (×2), 107, 121, 155, 207, 218, 255 (×2), 255 (×2), 275 (×2), 275 (×2), 283, 292, 372 (×4), 445, 448; ζ = 1/4*: 21i, 15i, 21, 22, 49, 51, 57, 77, 78, 87, 99, 107, 114, 123, 131, 145, 149, 153, 204, 211, 262, 263, 271, 272, 280, 281, 281, 284, 302, 302, 372, 373, 382, 382, 440, 442; ζ = 1/2: 22, 25, 39, 41, 72, 76, 77, 86, 87, 100, 111, 116, 137, 145, 153, 153, 208, 209, 215, 215, 271, 271, 278, 279, 286, 286, 292, 294, 326, 332, 367, 370, 393 (×2), 436, 436.", "Along (ζ, ζ, 0), ζ = 0: as above; ζ = 1/3*: 26 (×2), 88 (×2), 92, 94, 104, 104, 107 (×2), 115 (×2), 144 (×2), 150, 151, 207, 207, 220 (×2), 277 (×2), 281 (×2), 282 (×2), 312 (×2), 314 (×2), 354 (×2), 402, 406, 434, 436; ζ = 1/2: 22, 25, 39, 41, 72, 76, 77, 86, 87, 100, 111, 116, 137, 145, 153, 153, 208, 209, 215, 215, 271, 271, 278, 279, 286, 286, 292, 294, 326, 332, 367, 370, 393 (×2), 436, 436.", "Along (0, 0, ζ), ζ = 0: as above; ζ = 1/4*: 37i, 34i, 28i (×2), 27i (×2), 8 (×2), 22 (×2), 32, 64 (×2), 64 (×2), 90, 133, 152, 209, 216, 255 (×2), 255 (×2), 275 (×2), 275 (×2), 284, 290, 372 (×4), 445, 448; ζ = 1/2: 35i (×2), 28i (×4), 16 (×4), 63 (×2), 64 (×4), 145 (×2), 213 (×2), 255 (×4), 275 (×4), 287 (×2), 372 (×4), 447 (×2)."], "on_the_method": {"caveats": ["Stability: there are imaginary modes at 2 of the 4 wavevectors that were calculated.", "The following don't count as values, since they need every mode to be real. With every imaginary mode, which is 2.6% of all, taken as a real one of the same size, the sums over the zone give a mean frequency of 205 cm⁻¹, a zero-point energy of 38.1 meV per atom, and at 298 K an entropy of 33.6 and a heat capacity of 22.5 J/(K·mol of atoms)."]}}, "run_times": {"this_calculation": ["PBEsol single point, 3 runs (12 atoms): from 3 s (72 k-points) to 15 s (768 k-points) on 4 vCPUs (AMD EPYC), summing to 23 s.", "PBEsol single point, 51 runs: from 10 s (12 atoms, 1,944 k-points) to 15 min (24 atoms, 972 k-points) on 16 vCPUs, summing to 3.8 h.", "PBEsol relaxation (12 atoms, 300 k-points, 5 steps): 19 s on 4 vCPUs (AMD EPYC).", "phonopy, phonon spectrum and thermal properties from given force constants (12 atoms): 2 s on 4 vCPUs (AMD EPYC).", "phonopy, phonon dispersion from given force constants (12 atoms): 2 s on 4 vCPUs (AMD EPYC).", "Together these used 61 vCPU-hours."]}}